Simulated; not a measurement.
{"formula": "YCuF5", "space_group": "C2/c", "property": "band gap and magnetic moments under pressure", "method": {"name": "r²SCAN, from cells of slightly less and more volume with the shape and atoms relaxed, at 0 K", "program": "dft", "known_error": "In our tests of r²SCAN on nine mostly stiff crystals without moments, the gap's dE/d ln V was on average 1.0 eV from the measured one and its dE/dP 7 meV per GPa, though a soft crystal's error per GPa can be many times that, and those tests say nothing of a magnet's slopes."}, "notes": ["The remaining notes are on the crystal's structure and ground state.", "r²SCAN can choose the wrong magnetic order, or give one to a crystal that really has none."], "caution": "The crystal's structure or ground state is in some doubt; see the notes after the results.", "values": {"gap_slope_with_pressure_meV_per_GPa": -14.4, "gap_slope_with_log_volume_eV": 1.16, "least_direct_gap_slope_with_log_volume_eV": 1.11, "log_moment_slope_with_log_volume": 0.05, "hydrostatic_bulk_modulus_GPa": 80.8}, "structure": {"cell": {"a": 8.7, "b": 7.006, "c": 7.213, "beta": 113.21}, "sites": [["Y", "4e", 0, 0.4404, 0.25], ["Cu", "4a", 0, 0, 0], ["F", "4e", 0, 0.1115, 0.25], ["F", "8f", 0.0156, 0.3244, 0.9635], ["F", "8f", 0.2305, 0.0389, 0.6238]], "relaxed_in": "r²SCAN", "starting_structure": "a calculated one from the Alexandria database"}, "ground_state": {"method": "r²SCAN", "program": "dft", "energy_above_hull_meV_per_atom": 61, "band_gap_eV": 1.63, "magnetic_order": "antiferromagnetic"}, "notes_on_the_results": {"notes": ["With 2% less and more volume (steps of 0.02 in ln V), and the shape and atoms relaxed, in the same magnetic order, the pressure changes by +1.66 and −1.57 GPa, which is a bulk modulus of 80.8 GPa. Each 1% of volume changes a by 0.28%, b by 0.57% and c by 0.20%, and the angles too.", "The r²SCAN gap changes by −21 meV when squeezed and by +25 meV when stretched, so dE/d ln V is 1.16 eV and dE/dP is −14.4 meV per GPa.", "The least direct gap changes by −21 meV when squeezed and by +24 meV when stretched, so its dE/d ln V is 1.11 eV and its dE/dP is −13.8 meV per GPa.", "The integral of the spin density's size, which is 0.14 μB per atom, changes by −0.10% when squeezed and by +0.10% when stretched, so d ln m/d ln V is 0.05.", "The remaining notes are on the crystal's structure and ground state.", "Without a U, the gap in r²SCAN of a compound with moments on an open d shell can be several times too narrow."]}, "run_times": {"this_property": ["r²SCAN relaxation in a fixed cell, 9 runs (14 atoms, 243 k-points, spin-polarised): from 22 s (2 steps) to 53 s (4 steps) on 16 vCPUs (AMD EPYC), summing to 6.0 min.", "r²SCAN single point with band energies, 3 runs (14 atoms, 243 k-points, spin-polarised): from 27 s (bands at 71 k-points) to 40 s (bands at 99 k-points) on 16 vCPUs (AMD EPYC), summing to 95 s.", "Together these used 2.0 vCPU-hours."]}}